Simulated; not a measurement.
{"formula": "La6AuGa", "space_group": "I4/mmm", "property": "Bader charges", "method": {"name": "r²SCAN, with Bader's analysis of the density", "program": "our DFT code", "known_error": "In our tests on over 100 crystals, our DFT code's and VASP's mean charges of an element differed by 0.01 e in the median, and by about 0.3 e at most, in perchlorates, where our DFT code's match a calculation with all the electrons."}, "notes": ["Sites are numbered by element in the order of the structure's list, and are given only where an element's atoms differ by 0.05 e or more.", "A Bader charge is not an oxidation state: in a salt it's usually smaller, and in an alloy it also counts how the atoms share the space.", "Our own script averages the atoms' charges, and gives any maximum of the density on a bond between two like atoms of a non-metal or metalloid to those atoms.", "Electrons between the atoms, as in an electride, count as an atom's unless the density has a maximum there.", "The values leave out spin–orbit coupling."], "structure": {"cell": {"a": 5.549, "c": 16.072}, "sites": [["La", "4e", 0, 0, 0.2785], ["La", "8g", 0, 0.5, 0.1061], ["Au", "2a", 0, 0, 0], ["Ga", "2b", 0, 0, 0.5]], "relaxed_in": "r²SCAN", "starting_structure": "a calculated one from the Alexandria database"}, "values": {"mean_charges_e": {"La": 0.49, "Au": -1.55, "Ga": -1.38}, "charges_of_unlike_sites_e": {"La1": 0.06, "La2": 0.7}, "mean_basin_volumes_Å3": {"La": 30.9, "Au": 33.3, "Ga": 28.6}}, "ground_state": {"method": "r²SCAN", "program": "our DFT code", "energy_above_hull_meV_per_atom": 71, "magnetic_order": "none"}, "run_times": {"this_property": ["Our DFT code, r²SCAN single point with Bader charges (8 atoms, 392 k-points): 37 s on 4 vCPUs (Intel Xeon)."]}}